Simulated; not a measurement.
{"formula": "La2IrCu3", "space_group": "Fmmm", "property": "relaxed structure and formation energy", "method": {"name": "r²SCAN", "program": "dft", "known_error": "On alloys and other crystals with few anions or none in our tests, it missed measured formation enthalpies by 0.05 eV per atom and volumes by 1.5% on average. Its competing phases and elements may have used any of our builds. Put on one zero, their energies agreed within 0.13 meV per atom in nine of ten, but about one magnetic run in fifty ended in another state."}, "notes": ["A learned potential took the relaxation's first steps, and DFT finished it. No distortion of lower symmetry was looked for, except any that an order of spins or orbitals brings, so the crystal may be unstable against one.", "The values with spin–orbit coupling rest on a further run, with no atom moved. All the others leave it out.", "The hull is built from a list of measured and predicted phases of these elements, in the same method. Most of those were relaxed by a learned potential and then loosely by DFT, which in a few left the potential's cell as it was.", "In our tests the cohesive energies of 22 transition metals missed by 0.4 eV per atom on average, and a compound carries its elements' errors in proportion.", "The states at the Fermi level are averaged over about 0.1 eV.", "A label such as La1 counts that element's sites, in the structure's order.", "The formation energy is relative to double hcp La, fcc Ir and fcc Cu.", "Our list of phases has no other structure of this formula, so none was compared."], "values": {"formation_energy_eV_per_atom": -0.349, "energy_above_hull_meV_per_atom": 35, "cohesive_energy_eV_per_atom": 4.79, "band_gap_eV": 0.0, "states_at_fermi_level_per_eV_per_atom": 0.57, "unenhanced_sommerfeld_coefficient_mJ_per_K2_per_mol_of_atoms": 1.33, "density_g_per_cm3": 8.77, "volume_Å3_per_atom": 20.85, "magnetic_order": "none", "formation_energy_with_spin_orbit_eV_per_atom": -0.342, "band_gap_with_spin_orbit_eV": 0.0, "states_at_fermi_level_with_spin_orbit_per_eV_per_atom": 0.56, "dimensions_of_bonding": 3, "is_polar": false, "nearest_neighbours_Å": {"Cu–Cu": 2.41, "Ir–Cu": 2.51, "La–Ir": 2.99, "La–Cu": 3.13}, "neighbours": {"La1": "8 Cu (4 at 3.13 and 4 at 3.18 Å), 4 Ir at 3.22 Å and 2 La at 3.95 Å", "La2": "2 Ir at 2.99 Å, 10 Cu (2 at 3.17 and 8 at 3.18 Å) and 1 La at 3.79 Å", "Ir": "3 Cu (2 at 2.51 and 1 at 2.54 Å) and 6 La (2 at 2.99 and 4 at 3.22 Å)", "Cu1": "2 Cu at 2.43 Å, 1 Ir at 2.54 Å and 6 La (2 at 3.17 and 4 at 3.18 Å)", "Cu2": "2 Cu at 2.41 and 2.43 Å, 1 Ir at 2.51 Å and 6 La (2 at 3.13 and 4 at 3.18 Å)"}, "lowest_mixture_of_other_formulas": [{"formula": "LaCu5", "space_group": "P6/mmm", "share_of_atoms": 0.6, "formation_energy_eV_per_atom": -0.137, "structure_is_from": "the Materials Project"}, {"formula": "La4Ir3", "space_group": "I-43d", "share_of_atoms": 0.311, "formation_energy_eV_per_atom": -0.76, "structure_is_by_analogy": true}, {"formula": "La5Ir3", "space_group": "P4/ncc", "share_of_atoms": 0.089, "formation_energy_eV_per_atom": -0.729, "structure_is_from": "the Materials Project"}], "energy_above_that_mixture_meV_per_atom": 35}, "structure": {"cell": {"a": 7.894, "b": 8.721, "c": 14.535}, "sites": [["La", "8f", 0.25, 0.25, 0.25], ["La", "8g", 0.2401, 0, 0], ["Ir", "8i", 0, 0, 0.159], ["Cu", "8i", 0, 0, 0.3339], ["Cu", "16m", 0, 0.2411, 0.4171]], "relaxed_in": "r²SCAN", "before_relaxation": {"source": "a calculated one from the Alexandria database", "space_group": "Fmmm", "cell": {"a": 7.846, "b": 8.764, "c": 14.746}, "sites": [["La", "8f", 0.25, 0.25, 0.25], ["La", "8g", 0.2402, 0, 0], ["Ir", "8i", 0, 0, 0.16], ["Cu", "8i", 0, 0, 0.334], ["Cu", "16m", 0, 0.2416, 0.4174]]}}, "notes_on_the_results": {"notes": ["The relaxed crystal is itself among the listed phases, one from Alexandria.", "No lower state came from starting with parallel or opposed spins."]}, "run_times": {"relaxation_and_ground_state": ["The learned potential PET-MAD, first guess at the structure, which DFT may not use (12 atoms): 10 s on 4 vCPUs (AMD EPYC).", "r²SCAN single point, 6 runs (12 atoms): from 17 s (144 k-points, light settings) to 29 s (144 k-points, spin-polarised, light settings) on 4 vCPUs (AMD EPYC), summing to 2.4 min.", "r²SCAN single point, 5 runs: from 14 s (12 atoms, 400 k-points) to 32 s (24 atoms, 72 k-points, spin-polarised, light settings) on 16 vCPUs (AMD EPYC), summing to 2.0 min.", "r²SCAN relaxation, 2 runs (12 atoms): 21 s (189 k-points, 6 steps) and 23 s (400 k-points, 5 steps) on 16 vCPUs (AMD EPYC).", "r²SCAN single point with band energies (12 atoms, 192 k-points, bands at 160 k-points): 24 s on 16 vCPUs (AMD EPYC).", "r²SCAN single point with density of states (12 atoms, 75 k-points, 600-point k-mesh for the density of states): 13 s on 16 vCPUs (AMD EPYC).", "r²SCAN+SOC single point with density of states (12 atoms, 75 k-points, 600-point k-mesh for the density of states): 48 s on 16 vCPUs (AMD EPYC).", "Together these used 76 vCPU-minutes."]}}